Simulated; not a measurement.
{"formula": "SbO(SO4)", "space_group": "P-1", "property": "band gap under pressure", "method": {"name": "r²SCAN, from cells of slightly less and more volume with the shape and atoms relaxed, at 0 K", "program": "dft", "known_error": "In our tests of r²SCAN on nine mostly stiff crystals without moments, the gap's dE/d ln V was on average 1.0 eV from the measured one and its dE/dP 7 meV per GPa, though a soft crystal's error per GPa can be many times that."}, "notes": ["The slopes leave out spin–orbit coupling, which can change them.", "The remaining notes are on the crystal's structure and ground state.", "The gap in r²SCAN is typically 20 to 30% too narrow, by our tests."], "caution": "Some of these results are doubtful; see the notes after them.", "values": {"gap_slope_with_pressure_meV_per_GPa": -4.3, "gap_slope_with_log_volume_eV": 0.16, "least_direct_gap_slope_with_log_volume_eV": -0.08, "hydrostatic_bulk_modulus_GPa": 36.4}, "structure": {"cell": {"a": 5.172, "b": 5.684, "c": 7.596, "alpha": 67.92, "beta": 70.12, "gamma": 87.89}, "sites": [["Sb", "1a", 0, 0, 0], ["Sb", "1b", 0, 0, 0.5], ["S", "2i", 0.4087, 0.6263, 0.2353], ["O", "2i", 0.0981, 0.9508, 0.758], ["O", "2i", 0.3073, 0.77, 0.0644], ["O", "2i", 0.2821, 0.3309, 0.8555], ["O", "2i", 0.3072, 0.7179, 0.4006], ["O", "2i", 0.3337, 0.3542, 0.3036]], "relaxed_in": "r²SCAN", "starting_structure": "a calculated one from the Alexandria database"}, "ground_state": {"method": "r²SCAN", "program": "dft", "energy_above_hull_meV_per_atom": 64, "band_gap_eV": 2.36, "band_gap_with_spin_orbit_eV": 2.34, "magnetic_order": "none"}, "notes_on_the_results": {"notes": ["With 2% less and more volume (steps of 0.02 in ln V), and the shape and atoms relaxed, the pressure changes by +0.79 and −0.67 GPa, which is a bulk modulus of 36.4 GPa. Each 1% of volume changes a by 0.32%, b by 0.53% and c by 0.08%, and the angles too.", "The r²SCAN gap changes by −4 meV when squeezed and by +3 meV when stretched, so dE/d ln V is 0.16 eV and dE/dP is −4.3 meV per GPa.", "The least direct gap changes by −1 meV when squeezed and by −4 meV when stretched, so its dE/d ln V is −0.08 eV and its dE/dP is 2.2 meV per GPa. The two sides differ, so that slope is rough.", "A slope of under 1 eV in the volume is within the method's error, so even its sign is unsure."]}, "run_times": {"this_property": ["r²SCAN relaxation in a fixed cell, 9 runs (14 atoms, 245 k-points): from 27 s (1 step) to 75 s (8 steps) on 16 vCPUs (Intel Xeon), summing to 8.6 min.", "r²SCAN single point with band energies, 3 runs (14 atoms, 48 k-points): from 10 s (bands at 87 k-points) to 11 s (bands at 95 k-points) on 16 vCPUs (Intel Xeon), summing to 32 s.", "Together these used 2.4 vCPU-hours."]}}